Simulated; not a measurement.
{"formula": "CsVP2S7", "space_group": "C2", "property": "dielectric response", "method": {"name": "r²SCAN finite displacements for the vibrations and the Born charges, by forces and Berry phases, and HSE06 perturbation theory for the electronic permittivity, at 0 K, in its magnetic order", "program": "dft", "known_error": "In our tests of this method on magnetic insulators in which HSE06 gave a value, most of them with a U, the electronic permittivity was typically 5% from the measured one (12 crystals, whose mean errors reached 10%), and the static one typically 7% (15, many measured at room temperature, whose mean errors reached 21%)."}, "notes": ["Perturbation theory here doesn't take r²SCAN with spin, so the electronic permittivity is HSE06's, on the same structure.", "The indices and the reflectance, at normal incidence, hold well below the gap and above the vibrations, and the polarisability is by Clausius and Mossotti's relation. A single permittivity is a mean over directions, and the single index and the reflectance follow from the mean electronic permittivity. The principal indices are listed lowest first, and the birefringence is their spread.", "Tensors have x along a and y in the plane of a and b, and a Born tensor is that of the atom at its site's listed position, with a row for each direction of the field. An element's sites are numbered in the structure's order.", "The listed frequencies are harmonic, at Γ and transverse, with each degenerate set given once. Stability away from Γ wasn't calculated.", "The static permittivity is for a cell that keeps its shape, so it leaves out any part from a piezoelectric strain.", "The remaining notes are on the crystal's structure and ground state.", "r²SCAN can choose the wrong magnetic order, or give one to a crystal that really has none."], "caution": "Some of these results are doubtful; see the notes after them.", "structure": {"cell": {"a": 8.649, "b": 9.667, "c": 6.937, "beta": 97.58}, "sites": [["Cs", "2a", 0, 0, 0], ["V", "2b", 0, 0.6051, 0.5], ["P", "4c", 0.1977, 0.2492, 0.5785], ["S", "2b", 0, 0.1166, 0.5], ["S", "4c", 0.132, 0.4215, 0.7095], ["S", "4c", 0.1614, 0.6317, 0.2326], ["S", "4c", 0.1895, 0.7666, 0.6596]], "relaxed_in": "r²SCAN", "starting_structure": "a measured one from the Crystallography Open Database"}, "values": {"static_permittivity": 9.53, "electronic_permittivity": 4.47, "ionic_permittivity": 5.06, "refractive_index": 2.11, "principal_refractive_indices": [1.837, 2.161, 2.317], "birefringence": 0.48, "reflectance_below_the_gap": 0.128, "electronic_polarisability_Å3_per_formula_unit": 36.8, "static_permittivity_tensor": [[13.4, 0, 0.36], [0, 9.02, 0], [0.36, 0, 6.19]], "electronic_permittivity_tensor": [[5.37, 0, 0.07], [0, 4.67, 0], [0.07, 0, 3.38]], "born_charges_e": [{"site": "Cs", "mean": 1.43, "tensor": [[1.34, 0, 0.03], [0, 1.19, 0], [-0.01, 0, 1.75]]}, {"site": "V", "mean": 2.87, "tensor": [[4.35, 0, 0.67], [0, 3.3, 0], [0.07, 0, 0.96]]}, {"site": "P", "mean": 2.82, "tensor": [[4.22, -0.35, -0.67], [-1.23, 3.03, 1.15], [0, 0.15, 1.23]]}, {"site": "S1", "mean": -1.4, "tensor": [[-2.59, 0, -0.21], [0, -1.1, 0], [-0.19, 0, -0.51]]}, {"site": "S2", "mean": -1.48, "tensor": [[-1.51, 1.01, -0.09], [0.91, -2.36, -0.26], [-0.12, -0.19, -0.57]]}, {"site": "S3", "mean": -1.35, "tensor": [[-2.1, -0.63, 0.09], [-0.53, -1.0, -0.14], [-0.06, -0.26, -0.94]]}, {"site": "S4", "mean": -1.44, "tensor": [[-2.16, -0.41, 0.43], [-0.75, -1.35, -0.08], [0.25, -0.09, -0.82]]}], "infrared_active_frequencies_cm-1": [30, 32, 57, 80, 98, 110, 117, 121, 158, 160, 170, 193, 204, 205, 224, 246, 250, 251, 267, 300, 307, 323, 386, 398, 452, 521, 576, 580, 592, 594], "permittivity_that_each_adds": [0.72, 0.66, 0.03, 0.72, 0.24, 0.01, 0.49, 0.0, 0.01, 0.0, 0.22, 0.24, 0.01, 0.01, 0.0, 0.3, 0.01, 0.3, 0.46, 0.04, 0.02, 0.01, 0.15, 0.0, 0.07, 0.02, 0.0, 0.1, 0.16, 0.05], "other_optical_frequencies_cm-1": [], "highest_polar_longitudinal_frequency_cm-1": 625}, "ground_state": {"method": "r²SCAN", "program": "dft", "energy_above_hull_meV_per_atom": 0, "magnetic_order": "antiferromagnetic"}, "notes_on_the_results": {"notes": ["Of the 5.06 that the ions add to the mean permittivity, 0.72 comes from the vibration at 30 cm⁻¹ (kinetic energy 53% S and 39% Cs), 0.72 from that at 80 cm⁻¹ (91% S) and 0.66 from that at 32 cm⁻¹ (71% Cs and 18% S). The polar vibrations' mean frequency, weighted by what each adds and taken over inverse squares, is 55 cm⁻¹.", "The lowest optical vibration's kinetic energy is 53% S and 39% Cs, and the highest one's 58% P and 39% S.", "Where the gap without exact exchange is narrow or closed, as it is here, HSE06's electronic permittivity can be far off.", "For comparison, the crystal was relaxed again and calculated wholly in PBEsol, with a U of 2.4 eV on V. Its volume there is 3.6% smaller. Its gap on the k-mesh is then 1.24 eV. That gives a mean electronic permittivity of 5.42 and no firm static one, with the lowest vibration at 17 cm⁻¹. That relaxation, and any run in PBEsol with phonons or Berry phases, count in this record's times, but not in its values.", "The remaining notes are on the crystal's structure and ground state.", "Its volume ends 5% larger than in the measured structure from which it began, which is beyond the usual error.", "Without a U, the gap in r²SCAN of a compound with moments on an open d shell can be several times too narrow."]}, "run_times": {"this_property": ["r²SCAN finite-difference Γ-point phonons with their ground state, 2 runs (22 atoms, spin-polarised): 9.7 min (40 k-points) and 50 min (168 k-points) on 16 vCPUs.", "r²SCAN single point with Berry-phase polarisation, 34 runs (22 atoms, 120 k-points, spin-polarised): 35 s to 3.3 min each on 16 vCPUs, summing to 47 min.", "HSE06 single point (22 atoms, 16 k-points, spin-polarised): 53 s on 16 vCPUs (Intel Xeon).", "HSE06 DFPT permittivity and Born charges with their ground state (22 atoms, 16 k-points, further k-points of its own for the field's response, spin-polarised): 7.4 min on 32 vCPUs (AMD EPYC).", "PBEsol+U single point, 4 runs (22 atoms, spin-polarised): from 13 s (12 k-points, light settings) to 25 s (20 k-points) on 4 vCPUs (AMD EPYC), summing to 73 s.", "PBEsol+U single point (22 atoms, 72 k-points, spin-polarised): 20 s on 16 vCPUs (AMD EPYC).", "PBEsol+U search for the lowest filling of the orbitals, 2 runs (22 atoms, 6 k-points, spin-polarised, light settings): 10 to 47 s each on 4 vCPUs (AMD EPYC).", "PBEsol+U relaxation (22 atoms, 20 k-points, spin-polarised, 8 steps): 28 s on 16 vCPUs (AMD EPYC).", "PBEsol+U single point with band energies, 2 runs (22 atoms, 72 k-points, spin-polarised): 24 s (bands at 26 k-points) and 51 s (bands at 68 k-points) on 16 vCPUs (AMD EPYC).", "PBEsol+U DFPT Γ-point phonons, permittivity and Born charges with their ground state (22 atoms, 40 k-points, further k-points of its own for the field's response, spin-polarised): 4.1 min on 16 vCPUs (AMD EPYC).", "PBEsol+U DFPT Γ-point phonons with their ground state (22 atoms, 168 k-points, spin-polarised): 7.6 min on 16 vCPUs (AMD EPYC).", "Together these used 36 vCPU-hours."]}}